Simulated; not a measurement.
{"series": "Sn on P's site in different crystals", "what_changes": "the host, in order of its band gap", "about": "These values are gathered from the members' own records, and the series may have further members that aren't given here. A pair of members is compared in the methods that have both. The methods disagree on it if two put it in opposite orders, each by more than any stated margin, and it's otherwise too close to tell if one is within that margin. Signs are counted likewise. A percentage is null where the mean size is within the margin. Agreement between methods doesn't show that they're right.", "quantities": [{"quantity": "the donor level, at which it stops being positive, in eV below the conduction-band bottom", "methods_and_checks": ["Each member is one guest atom in a supercell at one k-point, corrected for the cell's size, and usually by a larger cell in r²SCAN, which in narrow gaps has four. With VASP its structures were searched for in PBEsol and relaxed in r²SCAN, with rVV10 where that is named. The hybrids HSE06 and DD-RSH-CAM, in our DFT code, start mainly from those and from each other's, and r²SCAN's levels are set against HSE06's band edges, so the three aren't independent. Spin–orbit coupling is left out. Where an element has several sites, members may be on different ones. A value that isn't settled is left out, and the members' own records have further doubts. On 104 measured levels r²SCAN was 14% of the gap off on average, which passed our mark. It missed on 3d metals on a site and in Ge. On 105 measured levels HSE06 was 13% of the gap off on average, which passed our mark. It missed on 3d metals on a site, on interstitials and in Ge. On 98 measured levels DD-RSH-CAM was 16% of the gap off on average, which passed our mark. It missed on 3d metals on a site, on interstitials, in Ge, on single acceptors, on interstitial hydrogen and on 3d metals. The tests of the method as it's run here weren't blind: the calculation, and our rules for which values count, were refined after results on those cases had been seen, though nothing was fitted to them. In earlier blind tests against measurement, all three passed our mark on hydrogen and missed it on single donors, and r²SCAN passed it on 3d metals and missed it on single acceptors. A level in the gap is never negative, so the tally of signs says nothing here."], "members": [{"member": "In4AsP3 (P-43m)", "r²SCAN+rVV10": 0.92, "HSE06": 0.95, "DD-RSH-CAM": 0.92}, {"member": "InP (F-43m)", "note": "It isn't settled in r²SCAN+rVV10.", "HSE06": 1.3, "DD-RSH-CAM": 1.24}, {"member": "BP (F-43m)", "note": "None is counted, though there may be one, in each method."}, {"member": "GaP (F-43m)", "r²SCAN": 1.93, "HSE06": 1.99, "DD-RSH-CAM": 1.95}, {"member": "Ga3AlP4 (P-43m)", "r²SCAN": 1.85, "HSE06": 1.9, "DD-RSH-CAM": 1.87}, {"member": "InAlP2 (P-4m2)", "r²SCAN": 1.79, "HSE06": 1.79, "DD-RSH-CAM": 1.78}, {"member": "AlP (F-43m)", "r²SCAN": 1.51, "HSE06": 1.59, "DD-RSH-CAM": 1.66}, {"member": "GaAl3P4 (P-43m)", "note": "It isn't settled in r²SCAN.", "HSE06": 1.8, "DD-RSH-CAM": 1.82}, {"member": "InAl3P4 (P-43m)", "r²SCAN": 1.85, "HSE06": 1.86, "DD-RSH-CAM": 1.89}], "agreement": {"margin": 0.05, "all methods": {"on_each_member's_sign": {"agree": 8, "disagree": 0}, "on_each_pair's_order": {"agree": 25, "disagree": 0, "too_close_to_tell": 3}}, "DD-RSH-CAM against HSE06": {"on_each_member's_sign": {"agree": 8, "disagree": 0}, "on_each_pair's_order": {"agree": 25, "disagree": 0, "too_close_to_tell": 3}, "mean_difference": -0.00625, "mean_absolute_difference_as_percent_of_the_mean_size": 2.2, "mean_absolute_difference_in_changes_between_members_as_percent_of_their_mean_size": 12.9}, "r²SCAN against HSE06": {"on_each_member's_sign": {"agree": 5, "disagree": 0}, "on_each_pair's_order": {"agree": 9, "disagree": 0, "too_close_to_tell": 1}, "mean_difference": -0.04, "mean_absolute_difference_as_percent_of_the_mean_size": 2.2, "mean_absolute_difference_in_changes_between_members_as_percent_of_their_mean_size": 23.1}}}, {"quantity": "the acceptor level, at which it turns negative, in eV above the valence-band top", "methods_and_checks": ["Each member is one guest atom in a supercell at one k-point, corrected for the cell's size, and usually by a larger cell in r²SCAN, which in narrow gaps has four. With VASP its structures were searched for in PBEsol and relaxed in r²SCAN, with rVV10 where that is named. The hybrids HSE06 and DD-RSH-CAM, in our DFT code, start mainly from those and from each other's, and r²SCAN's levels are set against HSE06's band edges, so the three aren't independent. Spin–orbit coupling is left out. Where an element has several sites, members may be on different ones. A value that isn't settled is left out, and the members' own records have further doubts. On 104 measured levels r²SCAN was 14% of the gap off on average, which passed our mark. It missed on 3d metals on a site and in Ge. On 105 measured levels HSE06 was 13% of the gap off on average, which passed our mark. It missed on 3d metals on a site, on interstitials and in Ge. On 98 measured levels DD-RSH-CAM was 16% of the gap off on average, which passed our mark. It missed on 3d metals on a site, on interstitials, in Ge, on single acceptors, on interstitial hydrogen and on 3d metals. The tests of the method as it's run here weren't blind: the calculation, and our rules for which values count, were refined after results on those cases had been seen, though nothing was fitted to them. In earlier blind tests against measurement, all three passed our mark on hydrogen and missed it on single donors, and r²SCAN passed it on 3d metals and missed it on single acceptors. A level in the gap is never negative, so the tally of signs says nothing here."], "members": [{"member": "In4AsP3 (P-43m)", "r²SCAN+rVV10": 0.52, "HSE06": 0.47, "DD-RSH-CAM": 0.54}, {"member": "InP (F-43m)", "note": "It rests on a trapped carrier's orbital in r²SCAN+rVV10.", "r²SCAN+rVV10": 0.67, "HSE06": 0.59, "DD-RSH-CAM": 0.68}, {"member": "BP (F-43m)", "r²SCAN": 0.69, "HSE06": 0.46, "DD-RSH-CAM": 0.54}, {"member": "GaP (F-43m)", "r²SCAN": 0.77, "HSE06": 0.7, "DD-RSH-CAM": 0.81}, {"member": "Ga3AlP4 (P-43m)", "r²SCAN": 0.79, "HSE06": 0.73, "DD-RSH-CAM": 0.82}, {"member": "InAlP2 (P-4m2)", "r²SCAN": 0.98, "HSE06": 0.9, "DD-RSH-CAM": 1.02}, {"member": "AlP (F-43m)", "r²SCAN": 1.33, "HSE06": 1.23, "DD-RSH-CAM": 1.37}, {"member": "GaAl3P4 (P-43m)", "note": "It rests on a trapped carrier's orbital in r²SCAN.", "r²SCAN": 1.13, "HSE06": 1.06, "DD-RSH-CAM": 1.18}, {"member": "InAl3P4 (P-43m)", "r²SCAN": 1.15, "HSE06": 1.07, "DD-RSH-CAM": 1.19}], "agreement": {"margin": 0.05, "all methods": {"on_each_member's_sign": {"agree": 9, "disagree": 0}, "on_each_pair's_order": {"agree": 33, "disagree": 0, "too_close_to_tell": 3}}, "DD-RSH-CAM against HSE06": {"on_each_member's_sign": {"agree": 9, "disagree": 0}, "on_each_pair's_order": {"agree": 33, "disagree": 0, "too_close_to_tell": 3}, "mean_difference": 0.104, "mean_absolute_difference_as_percent_of_the_mean_size": 13.0, "mean_absolute_difference_in_changes_between_members_as_percent_of_their_mean_size": 8.1}, "r²SCAN against HSE06": {"on_each_member's_sign": {"agree": 7, "disagree": 0}, "on_each_pair's_order": {"agree": 19, "disagree": 0, "too_close_to_tell": 2}, "mean_difference": 0.0986, "mean_absolute_difference_as_percent_of_the_mean_size": 11.2, "mean_absolute_difference_in_changes_between_members_as_percent_of_their_mean_size": 17.2}, "r²SCAN+rVV10 against HSE06": {"on_each_member's_sign": {"agree": 2, "disagree": 0}, "on_each_pair's_order": {"agree": 1, "disagree": 0}, "mean_difference": 0.065, "mean_absolute_difference_as_percent_of_the_mean_size": 12.3, "mean_absolute_difference_in_changes_between_members_as_percent_of_their_mean_size": 25.0}}}, {"quantity": "formation energy from the elements at 0 K, with the Fermi level in mid-gap, in eV", "methods_and_checks": ["The guest comes from its element at 0 K, and any atom that it replaces returns to its own, so no compound limits their chemical potentials. The Fermi level is in the middle of HSE06's gap, and each method has its own lowest charge there. The elements have r²SCAN's structures and magnetic orders in each method, but for weak moments and moves worth under 0.05 eV, and any change that r²SCAN found in a larger supercell is added in each. Unless it's noted otherwise, the r²SCAN and rev-vdW-DF2 values are VASP's, shifted by our DFT code's difference from it on single points in r²SCAN. The HSE06 value comes from the same code and supercells as its levels, with no dispersion forces. The rev-vdW-DF2 value comes from single points in VASP on r²SCAN's structures and spins, at each charge within 0.5 eV of the lowest in r²SCAN. HSE06's and rev-vdW-DF2's formation energies haven't been checked against measurements."], "members": [{"member": "In4AsP3 (P-43m)", "r²SCAN+rVV10": 1.94, "HSE06": 2.05, "rev-vdW-DF2": 1.8}, {"member": "InP (F-43m)", "r²SCAN+rVV10": 2.07, "HSE06": 2.15, "rev-vdW-DF2": 1.91}, {"member": "BP (F-43m)", "r²SCAN": 3.75, "HSE06": 3.68, "rev-vdW-DF2": 3.54}, {"member": "GaP (F-43m)", "r²SCAN": 2.32, "HSE06": 2.42, "rev-vdW-DF2": 2.11}, {"member": "Ga3AlP4 (P-43m)", "r²SCAN": 2.57, "HSE06": 2.62, "rev-vdW-DF2": 2.33}, {"member": "InAlP2 (P-4m2)", "r²SCAN": 2.5, "HSE06": 2.45, "rev-vdW-DF2": 2.23}, {"member": "AlP (F-43m)", "r²SCAN": 3.55, "HSE06": 3.55, "rev-vdW-DF2": 3.32}, {"member": "GaAl3P4 (P-43m)", "r²SCAN": 3.27, "HSE06": 3.23, "rev-vdW-DF2": 3.01}, {"member": "InAl3P4 (P-43m)", "r²SCAN": 3.04, "HSE06": 2.98, "rev-vdW-DF2": 2.76}], "agreement": {"margin": 0.1, "all methods": {"on_each_member's_sign": {"agree": 9, "disagree": 0}, "on_each_pair's_order": {"agree": 33, "disagree": 0, "too_close_to_tell": 3}}, "rev-vdW-DF2 against HSE06": {"on_each_member's_sign": {"agree": 9, "disagree": 0}, "on_each_pair's_order": {"agree": 33, "disagree": 0, "too_close_to_tell": 3}, "mean_difference": -0.236, "mean_absolute_difference_as_percent_of_the_mean_size": 8.4, "mean_absolute_difference_in_changes_between_members_as_percent_of_their_mean_size": 7.5}, "r²SCAN against HSE06": {"on_each_member's_sign": {"agree": 7, "disagree": 0}, "on_each_pair's_order": {"agree": 19, "disagree": 0, "too_close_to_tell": 2}, "mean_difference": 0.01, "mean_absolute_difference_as_percent_of_the_mean_size": 1.8, "mean_absolute_difference_in_changes_between_members_as_percent_of_their_mean_size": 11.8}, "r²SCAN+rVV10 against HSE06": {"on_each_member's_sign": {"agree": 2, "disagree": 0}, "on_each_pair's_order": {"agree": 0, "disagree": 0, "too_close_to_tell": 1}, "mean_difference": -0.095, "mean_absolute_difference_as_percent_of_the_mean_size": 4.5, "mean_absolute_difference_in_changes_between_members_as_percent_of_their_mean_size": 30.0}}}]}